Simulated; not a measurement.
{"formula": "XeNO3F", "space_group": "P2_1/c", "property": "band gap", "method": {"name": "HSE06, without phonons or spin–orbit coupling, but for the values that name the coupling", "program": "dft", "known_error": "In our tests on crystals of molecules or rare-gas atoms, HSE06's gap was 2 to 4.6 eV narrower than our G₀W₀'s and 3.8 narrower than one measured band gap, though 0.3 above one edge of absorption."}, "notes": ["HSE06's band edges were sought on its k-mesh, at points where the ground state's bands lie at or near their edges, and where its own levels pointed to a narrower gap. So a place that symmetry doesn't fix is usually taken from those bands, and is only rough.", "The change that spin–orbit coupling makes to the gap is from HSE06 made self-consistent with it.", "Coordinates of k are in the reciprocal axes of the conventional cell."], "structure": {"cell": {"a": 4.676, "b": 8.668, "c": 9.316, "beta": 91.07}, "sites": [["Xe", "4e", 0.1575, 0.042, 0.2773], ["N", "4e", 0.4871, 0.1837, 0.0393], ["O", "4e", 0.2897, 0.1245, 0.9731], ["O", "4e", 0.3218, 0.7382, 0.0082], ["O", "4e", 0.4909, 0.663, 0.3161], ["F", "4e", 0.1683, 0.0678, 0.6277]], "relaxed_in": "r²SCAN+rVV10", "starting_structure": "a measured one from the Crystallography Open Database"}, "values": {"band_gap_eV": 4.43, "gap_type": "indirect, but nearly direct", "valence_top_at": "Γ", "conduction_bottom_at": "near k = (0.38, 0, −0.26)", "least_direct_gap_eV": 4.45, "least_direct_gap_at": "near k = (0.39, 0, −0.21)", "band_gap_with_spin_orbit_eV": 4.44, "gap_type_with_spin_orbit": "direct, or nearly so", "least_direct_gap_with_spin_orbit_eV": 4.44}, "ground_state": {"method": "r²SCAN+rVV10", "program": "dft", "energy_above_hull_meV_per_atom": 176, "band_gap_eV": 3.12, "band_gap_with_spin_orbit_eV": 3.15, "magnetic_order": "none"}, "run_times": {"this_property": ["HSE06 single point with band energies, 2 runs (24 atoms): 62 s (12 k-points, bands at 2 k-points) and 2.3 min (16 k-points, bands at 3 k-points) on 16 vCPUs (Intel Xeon).", "HSE06+SOC single point with band energies (24 atoms, 12 k-points, bands at 2 k-points): 4.0 min on 32 vCPUs (AMD EPYC).", "Together these used 3.0 vCPU-hours."]}}